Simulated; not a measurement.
{"formula": "SrNpO3", "space_group": "Imma", "property": "Mössbauer parameters", "of": {"nucleus": "237Np"}, "method": {"name": "r²SCAN", "program": "dft", "known_error": "In our tests its isomer shifts missed 6 measured ones by 6 mm/s on average, of a range of 92."}, "notes": ["The parameters are for atoms at rest. They are calculated with harder PAW data than usual. Velocities are for the γ ray of 59.54 keV. They are calculated without the U, on the structure and in the magnetic order that r²SCAN+U gave. The coupling is eQVzz, for the ground level's tabulated quadrupole moment Q of +3886 mb (Stone, IAEA, INDC(NDS)-0833, 2021).", "The isomer shift is against NpAl₂, from the density at the nucleus by a straight line that is fitted to the measured shifts of 6 sites. So few sites, of which only one is in a metal, make the known error itself unsure. The one of Np(VI) was missed by 16 mm/s when it was left out of the fit. We haven't compared this nucleus's calculated couplings with measured ones.", "Spin–orbit coupling is left out, which can move the gradients at and beside Np. In our tests it moved some heavy elements' by next to nothing, and Bi's in Bi₂Se₃ by over half.", "The gradients are those of the magnetic state, whose order, uneven filling of the orbitals or slight distortion can give a site a gradient or an asymmetry that the structure's symmetry forbids.", "The remaining notes are on the crystal's structure and ground state.", "The ground state's moments on neptunium are the spins alone, without the orbital moments that spin–orbit coupling brings. The real moments on neptunium, and their order, may be quite different, or they may vanish.", "With spin–orbit coupling a gap in r²SCAN+U is usually too narrow, so it needn't be nearer the real one than the gap without.", "r²SCAN+U can choose the wrong magnetic order, or give one to a crystal that really has none."], "caution": "The crystal's structure or ground state is in some doubt; see the notes after the results.", "values": {"sites": {"Np": {"isomer_shift_mm_per_s": -10, "quadrupole_coupling_mm_per_s": null}}}, "structure": {"cell": {"a": 6.13, "b": 8.607, "c": 6.106}, "sites": [["Sr", "4e", 0, 0.25, 0.4763], ["Np", "4a", 0, 0, 0], ["O", "4e", 0, 0.25, 0.8846], ["O", "8g", 0.25, 0.0667, 0.25]], "relaxed_in": "r²SCAN+U (U = 1 eV on Np)", "starting_structure": "a calculated one, made by putting other elements into a structure from the Materials Project or the Crystallography Open Database and relaxing it with the learned potential PET-OMat"}, "ground_state": {"method": "r²SCAN+U", "program": "dft", "energy_above_hull_meV_per_atom": 26, "magnetic_order": "antiferromagnetic"}, "notes_on_the_results": {"notes": ["At Np the calculation gives a quadrupole coupling eQVzz of −33.45 mm/s, from Vzz = −17.1 at 47° to its shortest bond (to O) and η = 0.13, with Vzz in 10²¹ V/m².", "No quadrupole coupling is given as a value, since the f shell may be partly filled, and this calculation can't be relied on for which of its orbitals are filled.", "No hyperfine field is given, since at Np it usually comes mostly from the 5f electrons' orbital moment, which needs spin–orbit coupling.", "The remaining notes are on the crystal's structure and ground state.", "Another structure of this formula, one from OQMD in space group Pnma, lies 20 meV per atom below the crystal.", "The electrons with a U may settle in several states, and this is the lowest that a search found in this cell."]}, "run_times": {"this_property": ["r²SCAN single point (10 atoms, 4×4×4 k-mesh, spin-polarised): 47 s on 4 vCPUs (Intel Xeon).", "r²SCAN single point (10 atoms, 6×6×6 k-mesh, spin-polarised): 45 s on 16 vCPUs (Intel Xeon).", "r²SCAN single point with electric field gradients (10 atoms, 6×6×6 k-mesh, spin-polarised, 800 eV cutoff): 96 s on 16 vCPUs (Intel Xeon).", "Together these used 41 vCPU-minutes."]}}